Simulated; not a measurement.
{"formula": "BSF", "space_group": "Amm2", "property": "refractive index and optical absorption", "method": {"name": "r²SCAN+rVV10 by independent particles, moved to HSE06's gap, without excitons, local fields, phonons or spin–orbit coupling", "program": "dft", "known_error": "In our tests on 54 crystals with direct gaps over 1.2 eV, it missed the refractive index measured below the gap by 3% on average, while Abbe numbers were about a quarter too high, and absorption near the edge was often only half the measured."}, "notes": ["Local fields would lower the index and the absorption most for light polarised perpendicular to its chains.", "The onsets share the error of HSE06's gap. In our tests on 150 semiconductors to which it gave 1 to 4 eV, HSE06 missed the measured gap by 0.3 eV on average, and was up to about 1 eV too narrow in ionic ones.", "Coordinates of k are in the reciprocal axes of the conventional cell.", "The remaining notes are on the crystal's structure and ground state.", "The gap in r²SCAN+rVV10 is typically 20 to 30% too narrow, by our tests."], "values": {"refractive_index_at_long_wavelengths": 1.83, "electronic_permittivity": 3.42, "refractive_index_at_589_nm": 1.89, "refractive_index_at_589_nm_by_polarisation": {"along a": 2.31, "along b": 1.6, "along c": 1.76}, "birefringence_at_long_wavelengths": 0.596, "birefringence_at_589_nm": 0.711, "abbe_number": 18, "onset_of_direct_absorption_at_1_per_μm_eV": 3.97, "onset_above_band_gap_eV": 0.37, "onset_of_direct_absorption_at_10_per_μm_eV": 4.0, "direct_absorption_at_589_nm_per_μm": 0, "efficiency_of_an_ideal_solar_cell_0.5_μm_thick_by_direct_absorption_percent": 0.0}, "structure": {"cell": {"a": 2.975, "b": 6.298, "c": 5.423}, "sites": [["B", "2a", 0, 0, 0], ["S", "2b", 0.5, 0, 0.1938], ["F", "2a", 0, 0, 0.7577]], "relaxed_in": "r²SCAN+rVV10", "starting_structure": "a calculated one from the Alexandria database"}, "ground_state": {"method": "r²SCAN+rVV10", "program": "dft", "energy_above_hull_meV_per_atom": 62, "magnetic_order": "none"}, "notes_on_the_results": {"notes": ["Every transition is moved up by 0.68 eV, which makes the least direct gap 3.97 eV, as in HSE06. The band gap in HSE06 is 3.60 eV, and without phonons nothing is absorbed between the two.", "The transition across r²SCAN+rVV10's least direct gap, at the zone-boundary point k = (0.5, 0, 0), is allowed: its Kane energy 2|p|²/m is 3.28 eV, as a mean over polarisations (9.8 along a, 0.00 along b and 0.00 along c).", "Some polarisation reaches 1 per μm at 3.97 eV, and at 6.07 eV all of them do, a spread of 2.10 eV. By axis, it is first reached at 3.97 eV along a, 6.07 eV along b and 4.31 eV along c.", "Up to 11 eV, the mean ε₂, smoothed by 0.1 eV, has peaks of 4.0 at 4.2 eV, 5.7 at 8.0 eV and 3.1 at 10.5 eV.", "The mean indices, the absorption, its onsets and the efficiency are from n and k averaged over the three principal polarisations, whose permittivities are the eigenvalues of the complex tensor. The electronic permittivity is the mean of those eigenvalues in the static limit, and so needn't be the mean index squared.", "The remaining notes are on the crystal's structure and ground state.", "The crystal lies 62 meV per atom above another structure of this formula, one from our own calculations in space group P3m1, whose strongest bonds, judged by their lengths, form layers."]}, "run_times": {"this_property": ["HSE06 single point with band energies (3 atoms, 216 k-points, bands at 2 k-points): 7 s on 16 vCPUs (AMD EPYC).", "r²SCAN+rVV10 single point with independent-particle optics (3 atoms, 300 k-points, 150-point k-mesh for the optics, 20 bands, k·p interpolation between the k-points): 16 s on 4 vCPUs (AMD EPYC).", "r²SCAN+rVV10 single point with independent-particle optics (3 atoms, 300 k-points, 1 k-point for the optics, 6 empty bands): 7 s on 4 vCPUs (AMD EPYC).", "Together these used 3.4 vCPU-minutes."]}}